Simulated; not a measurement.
{"formula": "CaPt3As", "space_group": "I4mm", "property": "Bader charges", "method": {"name": "r²SCAN, with Bader's analysis of the density", "program": "our DFT code", "known_error": "In our tests on over 100 crystals, our DFT code's and VASP's mean charges of an element differed by 0.01 e in the median, and by about 0.3 e at most, in perchlorates, where our DFT code's match a calculation with all the electrons."}, "notes": ["Sites are numbered by element in the order of the structure's list, and are given only where an element's atoms differ by 0.05 e or more.", "A Bader charge is not an oxidation state: in a salt it's usually smaller, and in an alloy it also counts how the atoms share the space.", "Our own script averages the atoms' charges, and gives any maximum of the density on a bond between two like atoms of a non-metal or metalloid to those atoms.", "Electrons between the atoms, as in an electride, count as an atom's unless the density has a maximum there.", "The values leave out spin–orbit coupling."], "structure": {"cell": {"a": 4.052, "c": 11.202}, "sites": [["Ca", "2a", 0, 0, 0], ["Pt", "2a", 0, 0, 0.4211], ["Pt", "4b", 0, 0.5, 0.2538], ["As", "2a", 0, 0, 0.6286]], "relaxed_in": "r²SCAN", "starting_structure": "a calculated one from the Alexandria database"}, "values": {"mean_charges_e": {"Ca": 1.46, "Pt": -0.55, "As": 0.2}, "charges_of_unlike_sites_e": {"Pt1": -0.8, "Pt2": -0.43}, "mean_basin_volumes_Å3": {"Ca": 12.8, "Pt": 21.0, "As": 16.1}}, "ground_state": {"method": "r²SCAN", "program": "our DFT code", "energy_above_hull_meV_per_atom": 37, "magnetic_order": "none"}, "run_times": {"this_property": ["Our DFT code, r²SCAN single point with Bader charges (5 atoms, 864 k-points): 36 s on 4 vCPUs (Intel Xeon)."]}}